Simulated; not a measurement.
{"formula": "AgCdAlTe3", "space_group": "Cm", "property": "point defect", "of": {"defect": "Mg on Al's site"}, "method": {"name": "HSE06 supercell at one k-point, with the atoms held where r²SCAN+rVV10 left them after a search in PBEsol, and corrected for its size", "program": "VASP 6.6.1, with our DFT code for the band gap and the permittivities, and pydefect 0.10.1 for the correction"}, "notes": ["Charges from +1 to −1 were calculated, in a supercell of 48 atoms whose images lie 10.9 Å apart. There, at one mean-value k-point, away from Γ, VASP relaxed eight defect structures with PBEsol, and then, with r²SCAN+rVV10, the best at each charge that the defect held. A relaxation stops, often at its first step in the second functional, once it is predicted to gain under 4 meV more in the first or 8 meV in the second, and that gain is counted. One that runs out of steps may have up to 50 meV left. The size correction (after Kumagai and Oba) uses a static permittivity of 9.8 to 10.3 by axis.", "Only the nearest neighbours are listed, so longer bonds may be left out.", "The remaining notes are on the crystal's structure and ground state.", "r²SCAN+rVV10 puts Cu's and Ag's filled d levels too high, so such a compound's gap is typically 0.6 to 1.1 eV too narrow, and can close."], "caution": "Some of these results are doubtful; see the notes after them.", "values": {"host_band_gap_eV": 1.32, "stable_charges": [0, -1], "further_charges_may_be_stable": true, "transition_levels": [{"charges": "0/-1", "above_valence_band_eV": null, "below_conduction_band_eV": null}]}, "structure": {"cell": {"a": 14.828, "b": 4.427, "c": 6.434, "beta": 115.74}, "sites": [["Ag", "2a", 0, 0, 0], ["Cd", "2a", 0.3283, 0, 0.3257], ["Al", "2a", 0.6595, 0, 0.6421], ["Te", "2a", 0.1602, 0, 0.8833], ["Te", "2a", 0.5014, 0, 0.2558], ["Te", "2a", 0.8242, 0, 0.5899]], "relaxed_in": "r²SCAN+rVV10", "starting_structure": "a calculated one, made by putting other elements into a structure from the Materials Project or the Crystallography Open Database and relaxing it with the learned potential PET-OMat"}, "ground_state": {"method": "r²SCAN+rVV10", "program": "our DFT code", "energy_above_hull_meV_per_atom": 20, "magnetic_order": "none"}, "notes_on_the_results": {"notes": ["VASP then ran HSE06 on two of the defect's structures and on the perfect cell, with the atoms held. Those are the states that were stable in r²SCAN or might become so, and the hybrid hasn't tested any other charge. The valence-band top is the perfect cell's highest level, moved by r²SCAN's step from its k-point to the true top, and the gap of 1.3 eV is HSE06's by our DFT code. These values leave out spin–orbit coupling, which narrows the ground state's gap by 0.07 eV.", "As the Fermi level rises through the gap, the defect's charge goes from 0 to −1. (0/−1) isn't settled: at a charge of 0, the search for a trapped hole found only one that has at most a quarter of its orbital on any one atom, and whose depth this method can't give. It isn't known whether the defect can turn positive.", "Counting from the valence-band top, the study from r²SCAN+rVV10's energies, in the same gap, has (0/−1) at 0.09 eV. Not all of that study's levels are settled.", "At a charge of −1, it has 4 Te at 2.68 to 2.82 Å, where Al had 4 Te at 2.57 to 2.70 Å.", "These further numbers aren't settled. By HSE06's own states, at 0 and −1, (0/−1) lies 0.06 eV inside the valence band."], "on_the_method": {"known_error": "Only two deep acceptors' levels were checked, which were 0.06 and 0.13 eV deeper than measured."}}, "run_times": {"this_property": ["Our DFT code, r²SCAN single point, 2 runs (6 atoms): 5 s (48 k-points) and 29 s (192 k-points) on 4 vCPUs.", "Our DFT code, r²SCAN single point with band energies (6 atoms, 135 k-points, bands at 164 k-points): 17 s on 16 vCPUs (Intel Xeon).", "Our DFT code, r²SCAN single point with band energies (6 atoms, 135 k-points, bands at 21 k-points): 22 s on 4 vCPUs (Intel Xeon Platinum 8488C).", "Our DFT code, HSE06 single point with band energies (6 atoms, 72 k-points, bands at 2 k-points): 77 s on 16 vCPUs (AMD EPYC).", "Our DFT code, HSE06 single point (6 atoms, 72 k-points): 59 s on 16 vCPUs (AMD EPYC).", "Our DFT code, r²SCAN single point with band energies (6 atoms, 135 k-points, bands at 4 k-points): 14 s on 4 vCPUs (AMD EPYC).", "Our DFT code, r²SCAN DFPT Γ-point phonons, permittivity and Born charges with their ground state (6 atoms, 135 k-points, further k-points of its own for the field's response): 66 s on 16 vCPUs (AMD EPYC).", "pydefect, finite-size charge corrections, 14 runs: 1 to 4 s each on 4 vCPUs (AMD EPYC), summing to 38 s.", "Its runs, timed or not, include those on the perfect crystal, and the semilocal search for the defect's structures."]}}